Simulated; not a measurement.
{"formula": "LaYIrPd", "space_group": "F-43m", "property": "Bader charges", "method": {"name": "r²SCAN, with Bader's analysis of the density", "program": "our DFT code", "known_error": "In our tests on over 100 crystals, our DFT code's and VASP's mean charges of an element differed by 0.01 e in the median, and by about 0.3 e at most, in perchlorates, where our DFT code's match a calculation with all the electrons."}, "notes": ["A Bader charge is not an oxidation state: in a salt it's usually smaller, and in an alloy it also counts how the atoms share the space.", "Our own script averages the atoms' charges, and gives any maximum of the density on a bond between two like atoms of a non-metal or metalloid to those atoms.", "Electrons between the atoms, as in an electride, count as an atom's unless the density has a maximum there.", "The values leave out spin–orbit coupling."], "values": {"mean_charges_e": {"La": 1.4, "Y": 1.68, "Ir": -1.88, "Pd": -1.19}, "mean_basin_volumes_Å3": {"La": 20.1, "Y": 15.2, "Ir": 29.2, "Pd": 24.1}}, "structure": {"cell": {"a": 7.079}, "sites": [["La", "4a", 0, 0, 0], ["Y", "4b", 0.5, 0.5, 0.5], ["Ir", "4c", 0.25, 0.25, 0.25], ["Pd", "4d", 0.75, 0.75, 0.75]], "relaxed_in": "r²SCAN", "starting_structure": "a calculated one from the Alexandria database"}, "ground_state": {"method": "r²SCAN", "program": "our DFT code", "energy_above_hull_meV_per_atom": 91, "magnetic_order": "none"}, "run_times": {"this_property": ["Our DFT code, r²SCAN single point with Bader charges (4 atoms, 13×13×13 k-mesh): 10 s on 4 vCPUs (AMD EPYC)."]}}